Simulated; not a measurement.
{"formula": "V5Mn", "space_group": "Cmmm", "property": "orbital make-up of the electronic states", "method": {"name": "r²SCAN, with Löwdin's projections of the states", "program": "our DFT code", "known_error": "In our tests on 61 crystals, our DFT code and VASP agreed within 0.05 eV on a centre and 1 point on a share nine times in ten, but another choice of orbitals often changes a share by 10 to 60% of itself, and typically moves a centre by 0.1 eV, or by 0.3 for an early metal's d and 0.7 for a metal's p."}, "notes": ["Our DFT code projects the states on free atoms' orbitals, made orthogonal by Löwdin's method, and our own script averages over energy, so counts and shares are approximate.", "A shell's centre is the mean energy of the middle 80% of its filled states, over all its element's atoms, and its marks are the means around their 10% and 90% points. Its count includes its share of the bonds, so a formally empty shell has one too.", "Energies are from the Fermi level, and states are counted down to −12 eV, or −17 for V 3d. A shell may have gaps between its marks, so its centre is a mean and needn't be a level. Weight in a distant band can pull a mark far out, and the centre too.", "Densities of states are of both spins, and are converged to about 5%, except beside narrow peaks and in dips. Those at the Fermi level are averaged over about 0.1 eV, so beside a steep edge they take in its tail.", "The rest of the states lies in shells that aren't named, such as most elements' outer s, or in no orbital, as between the atoms. Most metals' empty p shells aren't projected on, so their neighbours' counts and shares take in part of that weight.", "The remaining notes are on the crystal's structure and ground state.", "r²SCAN can give a metal moments that are too large, or that the real one lacks, and can choose the wrong order."], "structure": {"cell": {"a": 4.211, "b": 12.559, "c": 2.96}, "sites": [["V", "2a", 0, 0, 0], ["V", "4i", 0, 0.3341, 0], ["V", "4j", 0, 0.169, 0.5], ["Mn", "2c", 0.5, 0, 0.5]], "relaxed_in": "r²SCAN", "starting_structure": "a calculated one from the Alexandria database"}, "values": {"filled_shells": {"V 3d": {"electrons_per_atom": 4.0, "centre_eV": -1.46, "lower_mark_eV": -3.1, "upper_mark_eV": -0.3}, "Mn 3d": {"electrons_per_atom": 5.8, "centre_eV": -2.1, "lower_mark_eV": -3.3, "upper_mark_eV": -0.7}}, "states_at_the_fermi_level_per_eV_per_atom": 1.03, "mean_states_per_eV_per_atom_in_ranges_from_the_fermi_level": {"−1.5 to 0 eV": 1.6, "−0.3 to 0 eV": 1.35, "0 to 0.3 eV": 0.92, "0 to 1.5 eV": 0.77}, "shares_at_the_fermi_level_percent": {"V 3d": 79, "Mn 3d": 7, "the rest": 14}, "states_at_the_fermi_level_per_eV_per_atom_of_its_element": {"V 3d": 0.98, "Mn 3d": 0.44}}, "ground_state": {"method": "r²SCAN", "program": "our DFT code", "energy_above_hull_meV_per_atom": 14, "magnetic_order": "antiferromagnetic"}, "notes_on_the_results": {"notes": ["Within 1.5 eV of the Fermi level the density of states, per eV and atom and averaged over about 0.1 eV, is highest (1.88) at −0.40 eV. Within 1.5 eV of the Fermi level it is lowest (0.49) at +0.70 eV."]}, "run_times": {"this_property": ["Our DFT code, r²SCAN single point with density of states (12 atoms, 324 k-points, 2,112-point k-mesh for the density of states, spin-polarised): 56 s on 16 vCPUs (AMD EPYC)."]}}